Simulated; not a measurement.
{"formula": "ZrTi2O6", "space_group": "Cm", "property": "dielectric response", "method": {"name": "r²SCAN perturbation theory, at 0 K", "program": "dft", "known_error": "In our tests against measurements, in r²SCAN, electronic permittivities over 5, in transition metals' compounds, were typically 16% too high (12 crystals), and static ones from 20 to 40 were 16% off (20, mostly measured at room temperature)."}, "notes": ["The indices and the reflectance, at normal incidence, hold well below the gap and above the vibrations, and the polarisability is by Clausius and Mossotti's relation. A single permittivity is a mean over directions, and the single index and the reflectance follow from the mean electronic permittivity. The principal indices are listed lowest first, and the birefringence is their spread.", "Tensors have x along a and y in the plane of a and b, and a Born tensor is that of the atom at its site's listed position, with a row for each direction of the field. An element's sites are numbered in the structure's order.", "The listed frequencies are harmonic, at Γ and transverse, with each degenerate set given once. Stability away from Γ wasn't calculated.", "The static permittivity is for a cell that keeps its shape, so it leaves out any part from a piezoelectric strain.", "The remaining notes are on the crystal's structure and ground state.", "In a wide-gap oxide of Ti, V, Nb, Ta, Mo or W, the gap in r²SCAN is typically 0 to 15% below the measured edge of absorption, by our tests."], "caution": "Some of these results are doubtful; see the notes after them.", "values": {"static_permittivity": 34.4, "electronic_permittivity": 5.39, "ionic_permittivity": 29.0, "refractive_index": 2.32, "principal_refractive_indices": [2.248, 2.355, 2.362], "birefringence": 0.114, "reflectance_below_the_gap": 0.158, "electronic_polarisability_Å3_per_formula_unit": 14.8, "static_permittivity_tensor": [[30.5, 0, 9.4], [0, 41.1, 0], [9.4, 0, 31.7]], "electronic_permittivity_tensor": [[5.45, 0, 0.2], [0, 5.58, 0], [0.2, 0, 5.15]], "born_charges_e": [{"site": "Zr", "mean": 5.89, "tensor": [[5.36, 0, -1.19], [0, 6.05, 0], [-0.1, 0, 6.27]]}, {"site": "Ti1", "mean": 5.36, "tensor": [[5.38, 0, 0.78], [0, 6.17, 0], [0.65, 0, 4.53]]}, {"site": "Ti2", "mean": 5.63, "tensor": [[6.27, 0, 0.93], [0, 5.65, 0], [0.01, 0, 4.98]]}, {"site": "O1", "mean": -2.76, "tensor": [[-1.89, 0, -0.1], [0, -4.57, 0], [0.16, 0, -1.82]]}, {"site": "O2", "mean": -2.64, "tensor": [[-2.3, 0, -1.28], [0, -2.51, 0], [-1.59, 0, -3.12]]}, {"site": "O3", "mean": -2.77, "tensor": [[-2.15, 0, -1.15], [0, -3.49, 0], [-1.14, 0, -2.68]]}, {"site": "O4", "mean": -2.95, "tensor": [[-2.09, 0, 0.45], [0, -5.18, 0], [0.62, 0, -1.57]]}, {"site": "O5", "mean": -2.91, "tensor": [[-4.61, 0, 1.07], [0, -1.06, 0], [1.17, 0, -3.05]]}, {"site": "O6", "mean": -2.85, "tensor": [[-3.97, 0, 0.49], [0, -1.06, 0], [0.23, 0, -3.53]]}], "infrared_active_frequencies_cm-1": [100, 146, 194, 199, 222, 243, 253, 264, 283, 302, 304, 356, 387, 403, 423, 456, 493, 504, 561, 563, 617, 691, 702, 807], "permittivity_that_each_adds": [4.71, 6.06, 0.04, 0.07, 0.92, 1.45, 3.22, 3.24, 1.32, 0.36, 0.57, 0.19, 0.8, 0.81, 1.23, 1.86, 0.01, 0.19, 0.9, 0.71, 0.08, 0.21, 0.0, 0.06], "other_optical_frequencies_cm-1": [], "highest_polar_longitudinal_frequency_cm-1": 878}, "structure": {"cell": {"a": 9.819, "b": 3.653, "c": 6.625, "beta": 118.86}, "sites": [["Zr", "2a", 0, 0, 0], ["Ti", "2a", 0.1547, 0, 0.6007], ["Ti", "2a", 0.7991, 0, 0.3573], ["O", "2a", 0.2382, 0, 0.3471], ["O", "2a", 0.3344, 0, 0.8723], ["O", "2a", 0.6215, 0, 0.0568], ["O", "2a", 0.6812, 0, 0.5496], ["O", "2a", 0.9464, 0, 0.2632], ["O", "2a", 0.9913, 0, 0.6725]], "relaxed_in": "r²SCAN", "starting_structure": "a calculated one from the Alexandria database"}, "ground_state": {"method": "r²SCAN", "program": "dft", "energy_above_hull_meV_per_atom": 45, "magnetic_order": "none"}, "notes_on_the_results": {"notes": ["The k-mesh may be coarse for the vibrations. It wasn't refined further, since a small error in their forces would change the static permittivity by under 4%.", "Of the 29.0 that the ions add to the mean permittivity, 6.06 comes from the vibration at 146 cm⁻¹ (kinetic energy 47% O and 46% Zr), 4.71 from that at 100 cm⁻¹ (61% Zr, 19% O and 19% Ti) and 3.24 from that at 264 cm⁻¹ (72% O and 28% Ti). The polar vibrations' mean frequency, weighted by what each adds and taken over inverse squares, is 174 cm⁻¹.", "The lowest optical vibration's kinetic energy is 61% Zr, 19% O and 19% Ti, and the highest one's 94% O.", "The remaining notes are on the crystal's structure and ground state.", "Another structure of this formula, one from the Materials Project in space group P1, lies 12 meV per atom below the crystal."]}, "run_times": {"this_property": ["r²SCAN DFPT Γ-point phonons, permittivity and Born charges with their ground state (9 atoms, 108 k-points, further k-points of its own for the field's response): 14 s on 16 vCPUs (AMD EPYC)."]}}